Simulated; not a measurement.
{"formula": "Tb2S3", "space_group": "Pnma", "property": "pair of antisites", "of": {"defect": "S and Tb on each other's sites", "ends_as": "another defect, in which an exchanged atom lies far from the site that it was given", "charge": 0}, "method": {"name": "r²SCAN supercell, relaxed in a fixed cell", "program": "our DFT code", "known_error": "It wasn't checked against measurement; in our tests larger cells changed it by up to 0.52 eV, and may change it by more where the two atoms aren't neighbours or leave their sites."}, "notes": ["Two nearby atoms of unlike elements, from among S and Tb, were exchanged in a supercell of 60 atoms that repeats every 10.5 Å, and all atoms were relaxed in the fixed cell.", "This functional tends to spread electrons that may really be localised, with a distortion and a deep level, and no starting structure was made to localise a single one.", "Only the neutral defect was calculated, though in a crystal with a gap a charged one may cost less.", "An element's sites are numbered in the order in which the structure lists them.", "The remaining notes are on the crystal's structure and ground state.", "Tb is calculated as trivalent, with its 4f electrons held in the core, so their moment and levels are left out. Its PAW file is pslibrary's, regenerated with an added f projector that was set by agreement with VASP."], "caution": "Some of these results are doubtful; see the notes after them.", "values": {"energy_to_exchange_two_nearby_atoms_eV": 5.58}, "structure": {"cell": {"a": 10.676, "b": 3.886, "c": 10.503}, "sites": [["Tb", "4c", 0.01, 0.25, 0.1866], ["Tb", "4c", 0.1919, 0.25, 0.504], ["S", "4c", 0.1193, 0.25, 0.9444], ["S", "4c", 0.2724, 0.25, 0.1961], ["S", "4c", 0.454, 0.25, 0.8731]], "relaxed_in": "r²SCAN", "starting_structure": "a calculated one from the Materials Project"}, "ground_state": {"method": "r²SCAN", "program": "our DFT code", "energy_above_hull_meV_per_atom": 0, "magnetic_order_without_4f_moments": "none"}, "notes_on_the_results": {"notes": ["The cheapest pair that stays exchanged is S2–Tb2 (2.83 Å), whose exchange takes 5.58 eV.", "The exchanged Tb ends 1.6 Å and the exchanged S ends 1.6 Å from the site that it was given, so the energy is that of what the swap turns into, and not of a plain pair of antisites. The distances that shorten by 0.4 Å or more, to under 3.6 Å, are 2 S–Tb from 3.91 to 2.61 Å, 1 S–Tb from 3.58 to 2.71 Å, 1 S–Tb from 3.45 to 2.78 Å, 1 S–Tb from 3.62 to 2.99 Å, 1 S–S from 2.87 to 2.11 Å, 1 S–Tb from 4.19 to 3.16 Å and 1 more, which may include new bonds. In all, 2 S and 1 Tb move by 1.2 to 1.6 Å.", "The crystal's gap in r²SCAN is 0.88 eV, and the swap leaves 2.0 electrons in the conduction band or near it. Electrons or holes crowd the band of so small a cell, and an estimate of that, 0.94 eV, has been taken off the energy. Even so, the swap's energy can lie 0.5 eV from a lone one's.", "One Tb lies 8.3 Å away, about as far as the supercell reaches, yet its bond to one S, which is 6.1 Å from the defect, goes from 2.87 to 2.97 Å. So the distortion may be that of the defect and its copies together, and a lone one's may differ. A learned potential (PET-OMat) gave DFT its first guesses, and found no other low minimum by pushing the atoms around this pair, leaving aside any in which it goes back. Also relaxed: S2–Tb1 (5.39 Å) from a pushed guess, 1.30 eV higher; S1–Tb1 (4.79 Å) from a pushed guess, 2.13 eV higher; S2–Tb1 (5.39 Å) from its first guess, 2.26 eV higher; S3–Tb2 (4.78 Å), 5.50 eV higher. S1–Tb1 (2.80 Å), S1–Tb2 (2.87 Å), S1–Tb1 (2.75 Å), S2–Tb1 (2.80 Å), S3–Tb1 (2.79 Å), S3–Tb2 (2.84 Å), S2–Tb1 (2.82 Å), S3–Tb1 (5.36 Å) and S1–Tb2 (4.69 Å) don't count, since on relaxing one of the two atoms goes back to its own site, or to another site of its element, or a like atom takes the site that it left. But the exchange of S1–Tb1 (2.75 Å) then leaves another defect, with an atom of S 1.6 Å from the nearest S site. That takes only about 3.7 eV, on the relaxation's k-points and with no further check, so the crystal may disorder more easily than its swap suggests. Further pairs were relaxed only with that potential, which puts S1–Tb1 (5.17 Å), S1–Tb2 (4.60 Å), S2–Tb1 (4.79 Å) and 2 more higher, though it can misrank them. The relaxation kept any symmetry that the pair has, which may be all that stops its atoms from going back.", "The remaining notes are on the crystal's structure and ground state.", "At its size, the gap in r²SCAN is typically 20 to 40% too narrow, by our tests, and can be under half the real one."]}, "run_times": {"this_property": ["The learned potential PET-OMat, relaxations of a supercell with an antisite pair, 2 runs (60 atoms): 44 s (8 defect positions) and 87 s (10 defect positions) on 16 vCPUs.", "Our DFT code, r²SCAN relaxation in a fixed cell, 20 runs (60 atoms, 8 k-points): from 29 s (5 steps) to 2.7 min (38 steps) on 16 vCPUs (AMD EPYC), summing to 27 min.", "Our DFT code, r²SCAN single point, 31 runs: from 10 s (20 atoms, 108 k-points) to 2.1 min (60 atoms, 8 k-points, spin-polarised) on 16 vCPUs, summing to 24 min.", "Our DFT code, r²SCAN single point (20 atoms, 24 k-points): 10 s on 4 vCPUs (AMD EPYC).", "Together these used 14 vCPU-hours.", "Its runs, timed or not, include those on the perfect crystal."]}}